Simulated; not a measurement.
{"material": "AuGa2", "structure_type": "space group Fm-3m", "space_group": "Fm-3m (225)", "method": "Plane-wave PAW DFT, on a perfect, fully ordered crystal. r²SCAN, PBEsol and RPBE each relaxed it at 0 K within its space group, and searched its primitive cell for a lower electronic or magnetic state. Each keeps its own lattice. The main method is r²SCAN, whose lattice and moments any further method takes, with no such search. Spin–orbit coupling is left out unless it's named. Each film or square line is a flawless single crystal at 295 K, with the bulk's bands, and with walls that are assumed to scatter every electron diffusely. Grain boundaries, liners, surface states and confinement are left out, so the narrowest widths only show that model's limit. It's solved in the relaxation-time approximation, in which each state takes the transport time of the nearest patch of the Fermi surface in the bulk's full Boltzmann solution for scattering by phonons. A mean is over 192 evenly spread orientations, as for long grains in series.", "lab_check": "This model passed its lab check on elemental metals' films. With diffuse faces the main method differed from 16 measured rises in resistivity of thin single-crystal films, of 6 elemental metals and nearly all from one laboratory, by 39% on average (12 too low), where our limit for passing is 50%, and gave about half of the one magnet's. It differed from 12 less certain values by a factor of 1.5 on average. An earlier study of this model missed a stricter limit on more films. Lines are unchecked. No compound has a firm check.", "conventional_cell_by_method": {"r²SCAN": {"a_A": 6.0985}, "PBEsol": {"a_A": 6.0855}, "RPBE": {"a_A": 6.2821}}, "primitive_cell_in_r²SCAN": {"vectors_A": [[0.0, 3.0493, 3.0493], [3.0493, 0.0, 3.0493], [3.0493, 3.0493, 0.0]], "fractional_sites": [["Au", 0.0, 0.0, 0.0], ["Ga", 0.25, 0.25, 0.25], ["Ga", 0.75, 0.75, 0.75]]}, "largest_difference_from_a_fuller_solution_on_the_Cartesian_axes_at_5_to_20_nm_percent": {"r²SCAN": 0.9, "PBEsol": 0.9, "RPBE": 0.6, "r²SCAN with spin–orbit coupling": 0.7}, "widths_nm": [2, 3, 4, 5, 7, 10, 15, 20, 30, 50], "mean_resistivity_uohm_cm": {"r²SCAN": {"bulk": 10.2, "film": [33.3, 26.4, 22.7, 20.4, 17.6, 15.4, 13.7, 12.8, 11.9, 11.2], "line": [62.0, 45.0, 36.4, 31.2, 25.2, 20.6, 17.0, 15.2, 13.5, 12.1]}, "PBEsol": {"bulk": 9.5, "film": [31.8, 25.1, 21.6, 19.3, 16.7, 14.5, 12.8, 11.9, 11.1, 10.4], "line": [59.9, 43.4, 35.0, 29.9, 24.0, 19.6, 16.1, 14.4, 12.6, 11.3]}, "RPBE": {"bulk": 11.8, "film": [35.2, 28.1, 24.3, 21.9, 19.1, 16.9, 15.1, 14.2, 13.3, 12.7], "line": [63.9, 46.6, 37.9, 32.6, 26.6, 22.0, 18.4, 16.6, 14.9, 13.6]}, "r²SCAN with spin–orbit coupling": {"bulk": 11.1, "film": [35.9, 28.4, 24.4, 21.9, 18.9, 16.6, 14.7, 13.7, 12.8, 12.1], "line": [66.4, 48.2, 39.0, 33.4, 27.0, 22.1, 18.3, 16.4, 14.5, 13.0]}}, "least_and_most_of_the_orientations_tried_in_r²SCAN_uohm_cm": {"film": {"5 nm": [18.6, 22.2], "10 nm": [14.7, 16.1], "20 nm": [12.5, 13.0]}, "line": {"5 nm": [28.4, 33.3], "10 nm": [19.6, 21.5], "20 nm": [14.9, 15.6]}}, "by_top_face_in_r²SCAN_uohm_cm": {"(001), with the current along [110]": {"film": {"5 nm": 19.7, "10 nm": 15.4, "20 nm": 12.8}, "line": {"5 nm": 33.0, "10 nm": 21.2, "20 nm": 15.4}}, "(001), with the current at right angles to [110]": {"film": {"5 nm": 19.7, "10 nm": 15.4, "20 nm": 12.8}, "line": {"5 nm": 33.0, "10 nm": 21.2, "20 nm": 15.4}}, "(110), with the current along [1-10]": {"film": {"5 nm": 19.7, "10 nm": 15.1, "20 nm": 12.6}, "line": {"5 nm": 33.0, "10 nm": 21.2, "20 nm": 15.4}}, "(110), with the current at right angles to [1-10]": {"film": {"5 nm": 18.6, "10 nm": 14.7, "20 nm": 12.5}, "line": {"5 nm": 28.4, "10 nm": 19.6, "20 nm": 14.9}}, "(111), with the current along [10-1]": {"film": {"5 nm": 22.1, "10 nm": 16.1, "20 nm": 13.0}, "line": {"5 nm": 33.3, "10 nm": 21.5, "20 nm": 15.6}}, "(111), with the current at right angles to [10-1]": {"film": {"5 nm": 22.1, "10 nm": 16.1, "20 nm": 13.0}, "line": {"5 nm": 31.2, "10 nm": 20.6, "20 nm": 15.2}}}, "mean_resistivity_of_a_10_nm_line": {"range_across_methods_as_percent_of_their_mean": 12.0, "over_copper's_in_the_same_functional": {"r²SCAN": 2.54, "PBEsol": 2.44, "RPBE": 2.53, "r²SCAN with spin–orbit coupling": 2.72}}, "mean_resistivity_of_a_5_nm_line": {"range_across_methods_as_percent_of_their_mean": 11.0, "over_copper's_in_the_same_functional": {"r²SCAN": 2.15, "PBEsol": 2.08, "RPBE": 2.11, "r²SCAN with spin–orbit coupling": 2.3}}, "run_times": ["r²SCAN relaxation of the crystal, with a search for lower electronic states, in the DFT code (3 atoms): 15 s on 32 vCPUs (AMD EPYC).", "PBEsol relaxation of the crystal, with a search for lower electronic states, in the DFT code (3 atoms): 11 s on 32 vCPUs (AMD EPYC).", "RPBE relaxation of the crystal, with a search for lower electronic states, in the DFT code (3 atoms): 14 s on 32 vCPUs (AMD EPYC).", "r²SCAN phonons and phonon-limited resistivity, in the DFT code (3 atoms): 355 s on 32 vCPUs (Intel Xeon).", "PBEsol phonons and phonon-limited resistivity, in the DFT code (3 atoms): 296 s on 32 vCPUs (AMD EPYC 9755).", "RPBE phonons and phonon-limited resistivity, in the DFT code (3 atoms): 122 s on 32 vCPUs (AMD EPYC).", "r²SCAN with spin–orbit coupling phonons and phonon-limited resistivity, in the DFT code (3 atoms): 953 s on 32 vCPUs (AMD EPYC)."]}